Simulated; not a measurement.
{"material": "amorphous P₀.₆Al₀.₄O₂.₁ on GaN", "family": "amorphous insulators on GaN and silicon carbide", "design": {"channel": "GaN", "host": "P", "guest": "Al", "share": 0.4, "nitrogen": 0}, "what": "one cell of amorphous P₀.₆Al₀.₄O₂.₁", "formula": "Al15O80P23", "method": "Quenched from the melt with the learned potential PET-MAD, which also gave the vibrations, and relaxed with its cell in r²SCAN (our DFT code). The gap with vibrations is from one snapshot, so its difference from the gap at rest is noisy. A gap is at Γ. It passes over one filled level for every 20 anions, and up to as many empty ones that are spread over fewer than ten atoms. The optical permittivity is from r²SCAN in VASP.", "check_against_measurements": {"summary": "Barriers for holes were compared with 18 photoemission values from three groups, mostly of simple oxides on GaN. A change of insulator within one group's values was 0.63 eV off, against 1.03 eV for predicting no change, but among the metal oxides alone it was hardly better than predicting no change. Barriers for electrons failed the same check (1.6 eV off, no better than no change), and oxynitrides, the interface's own dipole and the other properties are unchecked.", "properties": {"barrier for holes": {"bar": "missed, with an error in a change of 0.63 eV, where 0.5 was allowed and predicting no change gives 1.03", "least_change_taken_as_resolved": "0.65 eV"}}, "failed": {"barrier for electrons": "an error in a change of 1.63 eV, against a bar of 0.50 and 1.60 for predicting no change"}}, "known_limit": "Against 12 measured cases on GaN and SiC, ten of this method's conduction edges were within about 0.8 eV, as often high as low. MgO's was about 3 eV too low, and that of an oxide of Al and Ti 1.5 eV too high. So a change in the barrier for electrons between insulators was no better than predicting none.", "caveats": ["By our own rule, a cell is partly crystallised if its cations' strongest Bragg peak is over half a perfect crystal's. Glassy ones have 0.15 to 0.4 of it, and some lie between.", "The hybrid's gaps of these glasses can miss those of real films by about 2 eV either way. Silica's is 9.9 eV against a measured 8.9 (Afanas'ev and Stesmans, 2000), and MgO's barriers on GaN are 2.3 eV for holes and 0.1 for electrons, against a measured 1.2 and 2.8 (Supardan and colleagues, 2019)."], "quench_ps": 14.4, "partly_crystallised": false, "density_g_cm3": 2.293, "optical_permittivity_zz": 2.139, "gap_ev": {"r2scan": 5.464, "hse06": 6.573, "dielectric_dependent_pbe0": 9.634, "dielectric_dependent_pbe0_with_vibrations": 9.51}, "cations": {"Al": {"anions_around": 4.467, "median_bond_angstrom": 1.776}, "P": {"anions_around": 4.0, "median_bond_angstrom": 1.523}}, "largest_force_left_ev_angstrom": 0.034, "structure_from_learned_potential": {"lattice_angstrom": [[12.053, 0.0, 0.0], [0.0, 12.053, 0.0], [0.0, 0.0, 12.053]], "sites_fractional": [["O", 0.6284, 0.2253, 0.4034], ["P", 0.7638, 0.7648, 0.1276], ["P", 0.1699, 0.7715, 0.9765], ["Al", 0.9636, 0.8022, 0.1112], ["O", 0.982, 0.5318, 0.7641], ["O", 0.7193, 0.3242, 0.0422], ["O", 0.7527, 0.246, 0.5691], ["O", 0.5288, 0.1055, 0.9031], ["O", 0.7979, 0.5435, 0.849], ["P", 0.7513, 0.2286, 0.1201], ["O", 0.5534, 0.6804, 0.8812], ["P", 0.5459, 0.3673, 0.7038], ["O", 0.1228, 0.3967, 0.7072], ["O", 0.6179, 0.6749, 0.402], ["P", 0.3982, 0.3546, 0.1097], ["P", 0.2105, 0.9659, 0.6185], ["O", 0.6983, 0.95, 0.8993], ["Al", 0.8193, 0.4882, 0.5035], ["O", 0.8125, 0.519, 0.6459], ["P", 0.2912, 0.1596, 0.9896], ["O", 0.4827, 0.4694, 0.7032], ["O", 0.5511, 0.3083, 0.5769], ["O", 0.2926, 0.2897, 0.6572], ["O", 0.6048, 0.9789, 0.1014], ["O", 0.8916, 0.0048, 0.5771], ["O", 0.2678, 0.7267, 0.5859], ["P", 0.6342, 0.14, 0.3058], ["O", 0.2173, 0.6109, 0.4044], ["O", 0.4788, 0.7973, 0.5029], ["O", 0.2482, 0.4682, 0.5587], ["O", 0.4667, 0.8674, 0.9351], ["O", 0.2397, 0.8999, 0.7213], ["P", 0.6251, 0.4275, 0.0701], ["O", 0.6393, 0.4631, 0.1845], ["O", 0.103, 0.9219, 0.569], ["O", 0.1736, 0.5875, 0.2016], ["O", 0.8546, 0.6182, 0.4441], ["O", 0.0384, 0.2928, 0.1126], ["Al", 0.0382, 0.3486, 0.4212], ["P", 0.8747, 0.0064, 0.7041], ["O", 0.8666, 0.3555, 0.7669], ["O", 0.0159, 0.0139, 0.375], ["O", 0.5315, 0.0697, 0.298], ["P", 0.2026, 0.3624, 0.6074], ["P", 0.5726, 0.7852, 0.419], ["O", 0.1705, 0.6007, 0.7106], ["Al", 0.3062, 0.16, 0.7205], ["Al", 0.7672, 0.2463, 0.7191], ["O", 0.6419, 0.8904, 0.411], ["O", 0.645, 0.1465, 0.7377], ["O", 0.6357, 0.5025, 0.9725], ["O", 0.6471, 0.2192, 0.1986], ["O", 0.2592, 0.6927, 0.0196], ["Al", 0.2947, 0.6005, 0.1235], ["O", 0.3852, 0.6872, 0.2003], ["O", 0.5013, 0.8317, 0.2905], ["P", 0.6616, 0.3031, 0.5061], ["Al", 0.3365, 0.8163, 0.4932], ["O", 0.133, 0.2999, 0.5227], ["O", 0.284, 0.1587, 0.8653], ["O", 0.4387, 0.092, 0.7141], ["O", 0.5155, 0.3551, 0.0466], ["Al", 0.7356, 0.9856, 0.0333], ["Al", 0.1912, 0.6054, 0.5533], ["O", 0.8281, 0.8722, 0.0668], ["Al", 0.4994, 0.9954, 0.9974], ["P", 0.5299, 0.147, 0.7832], ["O", 0.173, 0.0111, 0.2357], ["O", 0.0553, 0.7405, 0.025], ["O", 0.1632, 0.7586, 0.8533], ["O", 0.0139, 0.2443, 0.3217], ["O", 0.3908, 0.7494, 0.7795], ["O", 0.3999, 0.3042, 0.2193], ["O", 0.9218, 0.3974, 0.4777], ["O", 0.1922, 0.8915, 0.014], ["P", 0.9657, 0.6758, 0.4449], ["Al", 0.2497, 0.7526, 0.735], ["O", 0.0268, 0.6476, 0.3294], ["O", 0.3512, 0.4709, 0.0926], ["O", 0.2033, 0.0883, 0.65], ["O", 0.8511, 0.126, 0.7392], ["O", 0.0078, 0.8959, 0.2069], ["P", 0.4918, 0.782, 0.8432], ["O", 0.1899, 0.1188, 0.0497], ["Al", 0.2488, 0.9859, 0.1098], ["Al", 0.6918, 0.6297, 0.9093], ["O", 0.1472, 0.495, 0.8943], ["Al", 0.9835, 0.934, 0.493], ["O", 0.9487, 0.8007, 0.4459], ["P", 0.9859, 0.2303, 0.2006], ["O", 0.1022, 0.4509, 0.3386], ["O", 0.9513, 0.9456, 0.7762], ["O", 0.6918, 0.4173, 0.4654], ["O", 0.8494, 0.2543, 0.1978], ["P", 0.3803, 0.8031, 0.2491], ["O", 0.4861, 0.2737, 0.7808], ["O", 0.7762, 0.1253, 0.0532], ["P", 0.7029, 0.8683, 0.8013], ["O", 0.6654, 0.3607, 0.7413], ["O", 0.8689, 0.7055, 0.1659], ["O", 0.3723, 0.0645, 0.0391], ["O", 0.3016, 0.9515, 0.5301], ["P", 0.8586, 0.4821, 0.7576], ["O", 0.3321, 0.2782, 0.0197], ["O", 0.7511, 0.7576, 0.8309], ["Al", 0.6188, 0.9382, 0.2659], ["O", 0.3054, 0.8088, 0.35], ["O", 0.5774, 0.85, 0.7631], ["P", 0.1106, 0.5085, 0.7802], ["O", 0.3539, 0.8939, 0.1658], ["O", 0.701, 0.7016, 0.0419], ["O", 0.9864, 0.0972, 0.1854], ["P", 0.1352, 0.5699, 0.3193], ["O", 0.7542, 0.9324, 0.7038], ["O", 0.7293, 0.0581, 0.296], ["P", 0.0494, 0.0041, 0.2554], ["O", 0.0435, 0.6351, 0.5356], ["O", 0.6993, 0.8205, 0.2168]]}, "structure_after_r2scan": {"lattice_angstrom": [[12.314, 0.189, -0.052], [0.189, 11.544, -0.099], [-0.052, -0.099, 12.214]], "sites_fractional": [["O", 0.631, 0.2301, 0.3999], ["P", 0.7634, 0.7565, 0.112], ["P", 0.1788, 0.7772, 0.9822], ["Al", 0.9596, 0.7914, 0.094], ["O", 0.9801, 0.5346, 0.7688], ["O", 0.7233, 0.337, 0.0467], ["O", 0.7468, 0.2388, 0.5688], ["O", 0.5294, 0.1299, 0.9127], ["O", 0.7955, 0.5453, 0.8438], ["P", 0.7509, 0.2349, 0.1217], ["O", 0.5426, 0.6858, 0.8615], ["P", 0.546, 0.3824, 0.6951], ["O", 0.1094, 0.3907, 0.6962], ["O", 0.6249, 0.6648, 0.413], ["P", 0.4142, 0.3574, 0.1192], ["P", 0.1929, 0.9546, 0.621], ["O", 0.6953, 0.9579, 0.8907], ["Al", 0.8251, 0.4904, 0.5009], ["O", 0.8211, 0.5265, 0.6415], ["P", 0.2971, 0.1648, 0.0096], ["O", 0.4854, 0.4917, 0.6902], ["O", 0.5519, 0.3168, 0.5709], ["O", 0.2738, 0.2629, 0.6633], ["O", 0.6088, 0.9789, 0.0953], ["O", 0.8936, 0.0013, 0.5823], ["O", 0.2951, 0.6972, 0.5899], ["P", 0.6367, 0.143, 0.3009], ["O", 0.2238, 0.6027, 0.4022], ["O", 0.5007, 0.8096, 0.5136], ["O", 0.2471, 0.4451, 0.5591], ["O", 0.467, 0.8812, 0.9281], ["O", 0.1547, 0.8429, 0.6689], ["P", 0.6235, 0.4402, 0.0599], ["O", 0.6336, 0.4983, 0.1658], ["O", 0.1151, 0.9919, 0.5298], ["O", 0.1748, 0.5781, 0.2039], ["O", 0.8671, 0.6245, 0.4475], ["O", 0.0188, 0.2937, 0.0985], ["Al", 0.0377, 0.3367, 0.415], ["P", 0.868, 0.9996, 0.7051], ["O", 0.8648, 0.3534, 0.7588], ["O", 0.9797, 0.0125, 0.3589], ["O", 0.5378, 0.0705, 0.2925], ["P", 0.1922, 0.3422, 0.6059], ["P", 0.5854, 0.7843, 0.4248], ["O", 0.1682, 0.5965, 0.7104], ["Al", 0.2971, 0.1435, 0.7467], ["Al", 0.7608, 0.2476, 0.7169], ["O", 0.657, 0.8868, 0.4069], ["O", 0.6379, 0.1505, 0.7421], ["O", 0.6265, 0.5004, 0.9527], ["O", 0.6493, 0.2282, 0.1985], ["O", 0.2606, 0.6909, 0.0312], ["Al", 0.2966, 0.6053, 0.1392], ["O", 0.3793, 0.6913, 0.2203], ["O", 0.5097, 0.8287, 0.2991], ["P", 0.6621, 0.3065, 0.5052], ["Al", 0.3598, 0.8066, 0.5195], ["O", 0.1255, 0.2799, 0.5194], ["O", 0.2771, 0.1621, 0.8882], ["O", 0.4351, 0.0949, 0.7352], ["O", 0.5236, 0.3547, 0.0493], ["Al", 0.7332, 0.9862, 0.0252], ["Al", 0.2028, 0.5917, 0.5488], ["O", 0.826, 0.8681, 0.0569], ["Al", 0.5041, 0.008, 0.9973], ["P", 0.527, 0.161, 0.7907], ["O", 0.1538, 0.0028, 0.2471], ["O", 0.0612, 0.7451, 0.0101], ["O", 0.192, 0.7727, 0.861], ["O", 0.0191, 0.2379, 0.3057], ["O", 0.3834, 0.7824, 0.7647], ["O", 0.4228, 0.3014, 0.2248], ["O", 0.9205, 0.3892, 0.4658], ["O", 0.1961, 0.8989, 0.0306], ["P", 0.9796, 0.6723, 0.4498], ["Al", 0.2439, 0.737, 0.7305], ["O", 0.0332, 0.6437, 0.3321], ["O", 0.3689, 0.4799, 0.1086], ["O", 0.1985, 0.0487, 0.7098], ["O", 0.8438, 0.1238, 0.7438], ["O", 0.0003, 0.8792, 0.1991], ["P", 0.4856, 0.7978, 0.8303], ["O", 0.2036, 0.1339, 0.0815], ["Al", 0.2459, 0.9909, 0.1337], ["Al", 0.6805, 0.6312, 0.893], ["O", 0.1476, 0.4836, 0.8861], ["Al", 0.9871, 0.9499, 0.4886], ["O", 0.9757, 0.8025, 0.461], ["P", 0.9793, 0.2284, 0.189], ["O", 0.1096, 0.4384, 0.3408], ["O", 0.9364, 0.9296, 0.7789], ["O", 0.6969, 0.4233, 0.469], ["O", 0.8463, 0.2565, 0.2009], ["P", 0.3852, 0.8103, 0.2729], ["O", 0.4854, 0.2932, 0.7742], ["O", 0.7742, 0.1283, 0.0517], ["P", 0.694, 0.8748, 0.7913], ["O", 0.6635, 0.3729, 0.7324], ["O", 0.8681, 0.687, 0.1379], ["O", 0.3794, 0.0665, 0.0492], ["O", 0.3082, 0.9373, 0.5747], ["P", 0.8596, 0.4854, 0.7533], ["O", 0.3404, 0.2876, 0.0324], ["O", 0.7374, 0.7557, 0.8162], ["Al", 0.6274, 0.9319, 0.2642], ["O", 0.3239, 0.8166, 0.3795], ["O", 0.5699, 0.8667, 0.7547], ["P", 0.106, 0.5032, 0.7762], ["O", 0.3519, 0.9072, 0.1963], ["O", 0.6939, 0.704, 0.0252], ["O", 0.9791, 0.0896, 0.1684], ["P", 0.1402, 0.5611, 0.3206], ["O", 0.7471, 0.9341, 0.6947], ["O", 0.7314, 0.0566, 0.2899], ["P", 0.0315, 0.9949, 0.2487], ["O", 0.0562, 0.6154, 0.5329], ["O", 0.7052, 0.8089, 0.2085]]}, "run_times": ["r²SCAN and HSE06 on the channel's crystal in our DFT code (4 atoms): 11 s on 16 vCPUs (Intel Xeon).", "melt, quench and vibrations of the glass with PET-MAD, 6 runs (118 atoms): 1,364 to 1,932 s each on 4 vCPUs (AMD EPYC, Intel Xeon).", "r²SCAN relaxation of the glass in our DFT code, 6 runs (118 atoms): 126 to 935 s each on 16 vCPUs (AMD EPYC, Intel Xeon).", "levels of the glass in our DFT code, once with HSE06 and twice with dielectric-dependent PBE0, 6 runs (118 atoms): 244 to 458 s each on 16 vCPUs (AMD EPYC, Intel Xeon).", "melt and quench of the insulator on the channel with PET-MAD, 10 runs (301 atoms): 722 to 1,872 s each on 16 vCPUs (AMD EPYC, Intel Xeon).", "r²SCAN relaxation of the stack in our DFT code, 10 runs (391 atoms): 508 to 863 s each on 16 vCPUs (AMD EPYC, Intel Xeon)."]}